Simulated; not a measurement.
{"formula": "MgZr5Sn3", "space_group": "P6_3/mcm", "property": "electric field gradients and quadrupole couplings", "method": {"name": "r²SCAN", "program": "dft", "known_error": "In our tests on 74 crystals, none a known magnet or with a U, 83 quadrupole couplings lay typically 10% from the measured ones, but small ones can be far off, and in four salts with nearly degenerate d orbitals Fe's Mössbauer splittings were mostly 1.6 to 3 times too large."}, "notes": ["The gradients are for atoms at rest. Vzz is the tensor's principal value of largest size. A coupling is the size of eQVzz/h, for the isotope's tabulated quadrupole moment Q (Stone, IAEA, INDC(NDS)-0833, 2021). A site's number counts its element's sites in the structure's order.", "Spin–orbit coupling is left out, which can move the gradients at and beside Sn. In our tests it moved some heavy elements' by next to nothing, and Bi's in Bi₂Se₃ by over half.", "The gradients are those of the magnetic state, whose order, uneven filling of the orbitals or slight distortion can give a site a gradient or an asymmetry that the structure's symmetry forbids. Where it makes a site's atoms differ, the largest is given. An NQR line leaves out the hyperfine field of that order, which would split it."], "caution": "Some of these results are doubtful; see the notes after them.", "structure": {"cell": {"a": 8.731, "c": 5.972}, "sites": [["Mg", "2b", 0, 0, 0], ["Zr", "4d", "1/3", "2/3", 0], ["Zr", "6g", 0.29, 0, 0.25], ["Sn", "6g", 0.6279, 0, 0.25]], "relaxed_in": "r²SCAN", "starting_structure": "a guess, made by putting other elements into another crystal's structure, and relaxing or resizing it with learned potentials"}, "values": {"sites": {"Mg": {"Vzz_1e21_V_per_m2": -1.54, "asymmetry": 0.0, "Vzz_axis": "along c (towards a neighbouring Mg)", "isotope": "25Mg", "quadrupole_coupling_size_MHz": 7.43, "highest_NQR_line_MHz": 2.23}, "Zr1": {"Vzz_1e21_V_per_m2": 0.98, "asymmetry": 0.0, "isotope": "91Zr", "quadrupole_coupling_size_MHz": 4.18, "highest_NQR_line_MHz": 1.25}, "Zr2": {"Vzz_1e21_V_per_m2": -5.59, "asymmetry": 0.4, "isotope": "91Zr", "quadrupole_coupling_size_MHz": 23.8, "highest_NQR_line_MHz": 6.93}, "Sn": {"Vzz_1e21_V_per_m2": -6.72, "asymmetry": 0.57}}}, "ground_state": {"method": "r²SCAN", "program": "dft", "energy_above_hull_meV_per_atom": 56, "magnetic_order": "ferromagnetic", "kind_of_order_is_decided_in_this_method": false}, "notes_on_the_results": {"notes": ["At Zr1, Zr2 and Sn, a coarser mesh of k-points may change the gradient by up to a quarter, or by 0.04 × 10²¹ V/m² where it is small.", "The remaining notes are on the crystal's structure and ground state.", "DFT often gives a metal weak moments that the real one lacks, so this one's may not be real."]}, "run_times": {"this_property": ["r²SCAN single point with electric field gradients, 2 runs (18 atoms, spin-polarised): 77 s (324 k-points) and 3.0 min (704 k-points) on 16 vCPUs (Intel Xeon)."]}}